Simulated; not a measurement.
{"formula": "BaMg2(PO4)2", "space_group": "R-3", "property": "large polarons", "method": {"name": "r²SCAN, by Fröhlich's model and Feynman's solution of it, from the band masses, the Born charges and the vibrations at Γ", "program": "dft", "known_error": "In our tests on six simple semiconductors and halides, the electrons' coupling lay within 20% of the value that follows from measurements in five (listed by Devreese, arXiv:cond-mat/0004497) and was half of it in CuCl (whose measured phonon we took from memory), and holes, edges of d or f bands and compounds of Pb, Bi or Po weren't tested."}, "notes": ["Masses are in electron masses, at the polar phonons' energy from each band edge, and α is the Fröhlich coupling. The model leaves out short-range forces, which can trap a carrier whatever its α.", "The remaining notes are on the crystal's structure and ground state.", "The gap in r²SCAN is typically 20 to 30% too narrow, by our tests."], "caution": "Some of these results are doubtful; see the notes after them.", "structure": {"cell": {"a": 4.85, "c": 23.14}, "sites": [["Ba", "3a", 0, 0, 0], ["Mg", "6c", 0, 0, 0.1704], ["P", "6c", 0, 0, 0.4267], ["O", "6c", 0, 0, 0.3613], ["O", "18f", 0.0117, 0.3087, 0.551]], "relaxed_in": "r²SCAN", "starting_structure": "a calculated one from the Open Quantum Materials Database"}, "values": {"electron_frohlich_coupling": 2.95, "electron_polaron_binding_meV": 159, "electron_polaron_mass_m_e": 0.82, "hole_frohlich_coupling": 7.85, "hole_polaron_binding_meV": null, "hole_polaron_mass_m_e": null, "mean_longitudinal_polar_phonon_meV": 52}, "ground_state": {"method": "r²SCAN", "program": "dft", "energy_above_hull_meV_per_atom": 0, "magnetic_order": "none"}, "notes_on_the_results": {"notes": ["ε∞ is 2.74 and ε₀ is 8.81, and 1/ε∞ − 1/ε₀, as a mean over directions, is 0.251. The longitudinal polar modes that screen most lie between 15 and 140 meV. One mean stands for them only roughly.", "Electrons, at Γ: the conductivity mass is 0.44, and α uses ⟨√m⟩² = 0.44. Summed over the polar modes, α is 2.95, and with a mean phonon of 52 meV the length √(ħ/2mω) is 12.9 Å. The polaron is bound by 159 meV, and its mass is 0.82.", "Holes, at Γ: the conductivity mass is 3.1, and α uses ⟨√m⟩² = 3.1, over 2 bands. Summed over the polar modes, α is 7.85, and with a mean phonon of 51 meV the length √(ħ/2mω) is 4.9 Å. The polaron is bound by 486 meV, and its mass is 120. The bands' mixing, which is left out, would make the polaron heavier. By direction and band, the masses run from about 1.2 to 8.6 or more, so one mass stands for them only roughly. The polaron's binding and mass count as no value, since so strongly coupled a carrier may well trap itself and hop, which a large polaron's model doesn't describe."]}, "run_times": {"this_property": ["r²SCAN DFPT Γ-point phonons, permittivity and Born charges with their ground state (13 atoms, 64 k-points, further k-points of its own for the field's response): 18 s on 16 vCPUs (AMD EPYC).", "r²SCAN single point with band energies (13 atoms, 64 k-points, bands at 77 k-points): 15 s on 4 vCPUs (AMD EPYC).", "Together these used 5.8 vCPU-minutes."]}}